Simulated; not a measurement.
{"formula": "Na2NpGeTe4", "space_group": "P2/m", "property": "effective masses", "method": {"name": "r²SCAN+rVV10 without spin–orbit coupling or phonons, as the bare bands' conductivity masses, averaged over each edge's carriers at 300 K", "program": "The DFT code and BoltzTraP2 26.3.1", "known_error": "We have no test on magnets or on bands as narrow as its electrons', whose masses depend strongly on the functional, and whose real carriers often hop as small polarons."}, "notes": ["A carrier's mass is the harmonic mean over directions.", "The distance to the next band is the least at one k-point, among the states within 0.1 eV of the edge.", "The moments are held in their order, which a real crystal may have lost at 300 K. Another order, even of nearly the same energy, can halve or double a heavy mass.", "In reality an actinide's 5f bands are much changed by spin–orbit coupling and by correlation, which are left out, so the figures for any edge that is made of them are only a rough guide.", "The remaining notes are on the crystal's structure and ground state.", "A partly filled 5f shell has several states in r²SCAN, and a calculation can end in one that is up to 0.1 eV per atom above the lowest, with another gap and another ranking of the magnetic orders.", "The ground state's moments on neptunium are the spins alone, without the orbital moments that spin–orbit coupling brings. The real moments on neptunium, and their order, may be quite different, or they may vanish.", "r²SCAN+rVV10 can choose the wrong magnetic order, or give one to a crystal that really has none."], "caution": "Some of these results are doubtful; see the notes after them.", "structure": {"cell": {"a": 7.641, "b": 4.391, "c": 7.681, "beta": 108.69}, "sites": [["Na", "1a", 0, 0, 0], ["Na", "1e", 0.5, 0.5, 0], ["Np", "1f", 0, 0.5, 0.5], ["Ge", "1g", 0.5, 0, 0.5], ["Te", "2m", 0.249, 0, 0.7311], ["Te", "2n", 0.2591, 0.5, 0.2758]], "relaxed_in": "r²SCAN+rVV10", "starting_structure": "a calculated one from the Alexandria database"}, "values": {"electron_mass_mₑ": 8.6, "electron_masses_by_direction_mₑ": {"along b": 4.0, "at 7° from [10−1]": 13, "at 7° from [101]": 37}, "electron_density_of_states_mass_mₑ": 11, "effective_density_of_conduction_states_at_300_K_per_cm3": 8.9e+20, "distance_to_the_next_conduction_band_of_its_spin_eV": 0.0, "hole_mass_mₑ": 0.7, "hole_masses_by_direction_mₑ": {"along b": 0.52, "at 5° from the normal to the bc plane": 0.6, "at 5° from c": 1.5}, "hole_density_of_states_mass_mₑ": 1.7, "effective_density_of_valence_states_at_300_K_per_cm3": 5.4e+19, "distance_to_the_next_valence_band_of_its_spin_eV": 0.0}, "ground_state": {"method": "r²SCAN+rVV10", "program": "dft", "energy_above_hull_meV_per_atom": 65, "magnetic_order": "antiferromagnetic"}, "notes_on_the_results": {"notes": ["The gap of these bands, 0.43 eV, is well under HSE06's, 0.72, so their edges may be other states than the real ones, or have other shapes.", "The magnetic cell is twice as large as the crystal's primitive cell. That folds the bands, so the next band can be the same one, brought from another wavevector.", "A check of the slopes at some points suggests that the interpolation makes the electrons about 8% too heavy.", "The remaining notes are on the crystal's structure and ground state.", "In r²SCAN+rVV10, a gap as narrow as this crystal's is often half the real one, or less."]}, "run_times": {"this_property": ["r²SCAN+rVV10 single point with band energies, 6 runs (16 atoms, 72 k-points, spin-polarised): from 2.5 min (bands at 39 k-points) to 7.4 min (bands at 320 k-points) on 16 vCPUs (Intel Xeon), summing to 30 min.", "BoltzTraP2, band interpolation and Boltzmann transport (16 atoms, 10 bands, 803 irreducible k-points): 27 s on 4 vCPUs (AMD EPYC).", "Together these used 8.1 vCPU-hours."]}}